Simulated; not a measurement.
{"formula": "ThPa2Fe", "space_group": "Cmcm", "property": "orbital make-up of the electronic states", "method": {"name": "r²SCAN, with Löwdin's projections of the states", "program": "our DFT code", "known_error": "In our tests on 61 crystals, our DFT code and VASP agreed within 0.05 eV on a centre and 1 point on a share nine times in ten, but another choice of orbitals often changes a share by 10 to 60% of itself, and typically moves a centre by 0.1 eV, or by 0.3 for an early metal's d and 0.7 for a metal's p."}, "notes": ["Our DFT code projects the states on free atoms' orbitals, made orthogonal by Löwdin's method, and our own script averages over energy, so counts and shares are approximate.", "A shell's centre is the mean energy of the middle 80% of its filled states, over all its element's atoms, and its marks are the means around their 10% and 90% points. Its count includes its share of the bonds, so a formally empty shell has one too.", "Energies are from the Fermi level, and states are counted down to −12 eV, or −17 for Th 6d and Pa 6d. A shell may have gaps between its marks, so its centre is a mean and needn't be a level. Weight in a distant band can pull a mark far out, and the centre too.", "In reality the 5f states of Pa are much changed by spin–orbit coupling and by correlation, which are left out, so their figures are only a rough guide.", "Densities of states are of both spins, and are converged to about 5%, except beside narrow peaks and in dips. Those at the Fermi level are averaged over about 0.1 eV, so beside a steep edge they take in its tail.", "The rest of the states lies in shells that aren't named, such as most elements' outer s, or in no orbital, as between the atoms. Most metals' empty p shells aren't projected on, so their neighbours' counts and shares take in part of that weight.", "The d shells of Th and Pa are wide enough to take in part of the neighbours' states, so their weight in the filled states and at the Fermi level can be too high.", "The f shell of Th is empty in the free atom, so its count is mixed in from other states, and its weight in the filled states and at the Fermi level depends much on the projection.", "These states are calculated without spin–orbit coupling, which would split Th 5f and Th 6d.", "The remaining notes are on the crystal's structure and ground state.", "Few compounds of Pa have been made, so a missing competing phase is likelier than usual.", "r²SCAN puts the magnetic metals Cr, Fe and Co too low in energy beside many of their compounds, so one that has been made can seem unstable, most of all where that element is among its competing phases.", "DFT can miss strong correlation in the 5f bands of protactinium, so the real states at the Fermi level may be quite different."], "structure": {"cell": {"a": 3.497, "b": 11.268, "c": 9.363}, "sites": [["Th", "4c", 0, 0.0865, 0.25], ["Pa", "8f", 0, 0.3612, 0.0613], ["Fe", "4c", 0, 0.8099, 0.25]], "relaxed_in": "r²SCAN", "starting_structure": "a calculated one from the Alexandria database"}, "values": {"filled_shells": {"Th 6d": {"electrons_per_atom": 2.7, "centre_eV": -1.92, "lower_mark_eV": -3.4, "upper_mark_eV": -0.5}, "Th 5f": {"electrons_per_atom": 0.5, "centre_eV": -1.14, "lower_mark_eV": -2.7, "upper_mark_eV": -0.2}, "Pa 6d": {"electrons_per_atom": 3.1, "centre_eV": -2.12, "lower_mark_eV": -3.5, "upper_mark_eV": -0.5}, "Pa 5f": {"electrons_per_atom": 1.6, "centre_eV": -1.12, "lower_mark_eV": -2.6, "upper_mark_eV": -0.2}, "Fe 3d": {"electrons_per_atom": 6.9, "centre_eV": -2.0, "lower_mark_eV": -3.1, "upper_mark_eV": -1.0}}, "states_at_the_fermi_level_per_eV_per_atom": 1.18, "mean_states_per_eV_per_atom_in_ranges_from_the_fermi_level": {"−1.5 to 0 eV": 1.3, "−0.3 to 0 eV": 1.26, "0 to 0.3 eV": 1.04, "0 to 1.5 eV": 2.55}, "shares_at_the_fermi_level_percent": {"Pa 5f": 43, "Pa 6d": 22, "Th 6d": 11, "Fe 3d": 8, "Th 5f": 6, "the rest": 10}, "states_at_the_fermi_level_per_eV_per_atom_of_its_element": {"Th 6d": 0.52, "Th 5f": 0.27, "Pa 6d": 0.52, "Pa 5f": 1.01, "Fe 3d": 0.4}}, "ground_state": {"method": "r²SCAN", "program": "our DFT code", "energy_above_hull_meV_per_atom": 3, "magnetic_order": "none"}, "notes_on_the_results": {"notes": ["Within 1.5 eV of the Fermi level the density of states, per eV and atom and averaged over about 0.1 eV, is highest (3.98) at +1.10 eV. Within 1.5 eV of the Fermi level it is lowest (0.99) at −0.55 eV."]}, "run_times": {"this_property": ["Our DFT code, r²SCAN single point with density of states (8 atoms, 484 k-points, 2,800-point k-mesh for the density of states): 45 s on 16 vCPUs (Intel Xeon)."]}}